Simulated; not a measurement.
{"formula": "Co5Mn3O16", "space_group": "Cm", "property": "magnetic ground state among collinear orders", "method": {"name": "r²SCAN+U (U = 2.3 eV on Co and 1.7 eV on Mn)", "program": "dft", "known_error": "On oxides and halides with a U in our tests, it told rightly whether a magnet has a net moment or is an antiferromagnet in 158 of 184, missed measured ordered moments by 0.3 μB on average, and gave an order to 10 of 11 that really have none. Its competing phases and elements may have used any of our builds. Put on one zero, their energies agreed within 0.13 meV per atom in nine of ten, but about one magnetic run in fifty ended in another state."}, "notes": ["The moments are spins alone, and a site's is that within a sphere whose radius is about 0.4 of its atom's shortest bond.", "A label such as Co1 counts that element's sites, in the structure's order.", "In our tests on oxides, the gap in r²SCAN with a U missed measured ones by 0.5 eV on average, and was about as often too wide as too narrow."], "caution": "Some of these results are doubtful; see the notes after them.", "structure": {"cell": {"a": 9.669, "b": 5.621, "c": 8.495, "beta": 90.85}, "sites": [["Co", "2a", 0, 0, 0], ["Co", "2a", 0.1664, 0, 0.2811], ["Co", "2a", 0.5014, 0, 0.7787], ["Co", "4b", 0.4177, 0.2485, 0.5015], ["Mn", "2a", 0.6663, 0, 0.5061], ["Mn", "4b", 0.2494, 0.2482, 0.006], ["O", "2a", 0.1675, 0, 0.8912], ["O", "2a", 0.3127, 0, 0.1402], ["O", "2a", 0.3566, 0, 0.6309], ["O", "2a", 0.5003, 0, 0.3909], ["O", "2a", 0.662, 0, 0.8952], ["O", "2a", 0.8341, 0, 0.1147], ["O", "2a", 0.8358, 0, 0.6141], ["O", "2a", 1.0018, 0, 0.3996], ["O", "4b", 0.0723, 0.2791, 0.6366], ["O", "4b", 0.0913, 0.2158, 0.136], ["O", "4b", 0.2514, 0.2484, 0.3961], ["O", "4b", 0.4175, 0.2515, 0.8956]], "relaxed_in": "r²SCAN+U (U = 2.3 eV on Co and 1.7 eV on Mn)", "starting_structure": "a calculated one from the Materials Project"}, "values": {"magnetic_order": "antiferromagnetic", "kind_of_order_is_decided_in_this_method": true, "net_moment_μB_per_formula_unit": 0.0, "site_moments_μB": {"Co1": [0.78, -0.78], "Co2": [1.02, -1.02], "Co3": [1.02, -1.02], "Co4": [0.86, -0.86], "Mn1": [2.55, -2.55], "Mn2": [2.58, -2.58], "O1": [0.05, -0.05], "O3": [0.03, -0.03], "O4": [0.11, -0.11], "O5": [0.04, -0.04], "O6": [0.03, -0.03], "O7": [0.08, -0.08], "O8": [0.1, -0.1], "O9": [0.03, -0.03], "O11": [0.1, -0.1], "O12": [0.1, -0.1]}, "list_of_orders": [{"order": "the ground state's order (spins opposed in none of the Co4–Mn1 pairs at 2.79 Å, none of the Co1–Mn2 pairs at 2.79 Å, all at 2.81 Å, all of the Co4–Mn1 pairs at 2.82 Å and all of the Co3–Mn1 pairs at 2.83 Å)", "energy_meV_per_magnetic_atom": -16.9}, {"order": "spins opposed in none of the Co4–Mn1 pairs at 2.79 Å, none of the Co1–Mn2 pairs at 2.79 Å, all at 2.81 Å, all of the Co4–Mn1 pairs at 2.82 Å and none of the Co3–Mn1 pairs at 2.83 Å", "energy_meV_per_magnetic_atom": -15.4}, {"order": "spins opposed in none of the Co4–Mn1 pairs at 2.79 Å, all of the Co1–Mn2 pairs at 2.79 Å, all at 2.81 Å, none of the Co4–Mn1 pairs at 2.82 Å and all of the Co3–Mn1 pairs at 2.83 Å", "energy_meV_per_magnetic_atom": -15.0}, {"order": "spins opposed in all of the Co4–Mn1 pairs at 2.79 Å, none of the Co1–Mn2 pairs at 2.79 Å, all at 2.81 Å, none of the Co4–Mn1 pairs at 2.82 Å and none of the Co3–Mn1 pairs at 2.83 Å", "energy_meV_per_magnetic_atom": -14.2}, {"order": "parallel spins", "energy_meV_per_magnetic_atom": 0}]}, "ground_state": {"method": "r²SCAN+U", "program": "dft", "energy_above_hull_meV_per_atom": 150}, "notes_on_the_results": {"notes": ["By their coarse meshes of k-points, the list's energies can be several meV off.", "Spins are parallel out to 2.79 Å, and opposed in all of the Co1–Mn2 pairs at 2.81 Å and in all of the Co4–Mn1 pairs at 2.81 Å.", "This is the lowest state found from 64 collinear starts. The list's distances and energies, per Co or Mn atom, are from rougher runs with fewer k-points, on the structure relaxed from parallel spins. With the two compared states relaxed and with the full k-points, this state lies 19.9 meV per Co or Mn atom below parallel spins. In rougher runs, whose k-points may differ, another magnetic order lies only 1.9 meV per Co or Mn atom above the one that is given, and has a gap in r²SCAN+U that is about 0.3 eV narrower. Started afresh on this state's own structure, with no atom moved, parallel spins lie 23 meV per Co or Mn atom above it. The list leaves out further states, from −14.0 up.", "The electrons with a U may settle in several states, and this is the lowest that a search found in this cell. A run that starts from free atoms' orbitals, with high parallel spins, ends instead in another insulating state. That lies 32 meV per atom above the lowest state that a search of the orbitals finds, with both on a starting guess that a learned potential had relaxed and DFT hadn't."]}}